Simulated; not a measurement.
{"material": "amorphous As₁₈Se₈₂", "nominal_atomic_percent": {"As": 18.0, "Se": 82.0}, "how_its_cells_were_made": "A learned potential (a NEP) cooled 6 melts of about 100 atoms (starting temperature 1200 K) at 0.7 K/ps, under 0.3 GPa, and another, PET-MAD, annealed them. VASP, in r²SCAN+rVV10 without spin, then relaxed each glass's atoms and volume at 0 K. The melts were cooled under a load, which was chosen to bring six trial glasses near their measured densities. So fast a quench leaves more disorder than a real glass has, and the composition may really crystallise or unmix.", "cell": "Number 5 of 6. One cell's values scatter about the glass's.", "atoms_in_the_cell": {"As": 18, "Se": 82}, "structure": {"method": "A learned potential's quench, last relaxed in r²SCAN+rVV10 by our DFT code.", "cubic_cell_side_angstrom": 14.492, "positions_angstrom": {"As": [[5.21, 12.88, 5.37], [2.07, 13.15, 12.9], [2.6, 6.4, 5.88], [5.34, 1.15, 13.48], [1.16, 10.14, 0.24], [13.81, 9.32, 2.68], [4.48, 12.64, 9.13], [8.82, 11.25, 1.64], [2.25, 3.75, 11.85], [10.38, 4.33, 0.08], [1.59, 6.68, 13.62], [6.62, 3.56, 3.79], [10.09, 6.03, 7.35], [14.13, 0.8, 10.99], [3.59, 4.61, 8.57], [9.55, 7.99, 0.49], [1.78, 3.56, 1.25], [13.53, 5.81, 6.32]], "Se": [[10.36, 3.65, 7.88], [7.96, 8.42, 5.34], [0.57, 5.63, 1.03], [0.01, 3.27, 8.64], [1.82, 12.39, 6.58], [5.99, 14.46, 8.5], [3.19, 3.39, 4.83], [12.35, 10.23, 9.48], [13.25, 1.21, 1.19], [7.31, 1.88, 0.3], [13.73, 1.96, 3.31], [8.72, 6.85, 3.76], [1.95, 6.34, 8.21], [6.39, 11.15, 4.16], [10.99, 6.29, 1.38], [3.05, 0.15, 11.55], [10.45, 9.49, 2.16], [11.86, 5.36, 4.62], [8.6, 4.66, 4.63], [10.83, 8.49, 12.94], [4.8, 10.98, 12.54], [4.59, 6.9, 0.86], [11.5, 6.59, 9.24], [13.1, 4.29, 2.95], [2.21, 2.56, 8.76], [8.51, 12.18, 3.85], [6.0, 12.87, 1.26], [8.77, 11.21, 11.81], [2.52, 13.96, 1.17], [0.51, 6.91, 4.79], [0.64, 5.55, 11.71], [1.76, 9.32, 2.43], [2.64, 9.78, 9.21], [8.62, 12.24, 7.99], [7.02, 4.19, 0.51], [3.88, 0.87, 2.46], [12.19, 4.76, 13.05], [10.8, 10.8, 13.06], [5.38, 11.4, 7.26], [5.45, 7.45, 13.3], [13.18, 0.39, 7.32], [5.33, 3.54, 5.82], [6.41, 13.45, 13.52], [7.82, 4.91, 9.9], [5.41, 8.7, 2.25], [13.54, 10.32, 4.88], [3.88, 11.9, 1.37], [12.83, 8.28, 8.26], [10.22, 13.4, 9.23], [3.41, 4.01, 14.02], [13.67, 11.2, 1.15], [13.91, 9.87, 11.21], [4.16, 4.89, 10.88], [10.72, 14.28, 2.85], [11.62, 3.53, 11.11], [10.23, 13.07, 0.87], [3.0, 12.17, 4.57], [6.67, 1.94, 11.65], [14.31, 8.29, 13.91], [0.68, 1.89, 14.36], [2.84, 1.1, 4.6], [7.83, 6.43, 8.1], [8.46, 5.09, 13.34], [5.35, 7.44, 4.22], [3.74, 8.5, 5.62], [5.32, 1.87, 9.7], [9.07, 13.43, 11.33], [11.88, 13.33, 6.14], [13.18, 12.61, 4.31], [1.35, 11.11, 10.69], [14.07, 3.46, 6.34], [7.68, 1.48, 4.37], [5.95, 11.23, 10.5], [11.8, 1.23, 11.54], [14.09, 13.67, 9.16], [8.19, 3.03, 8.56], [9.65, 1.85, 3.03], [1.37, 10.18, 7.25], [14.2, 13.52, 12.64], [3.78, 8.85, 12.34], [10.07, 9.27, 6.19], [9.2, 9.95, 8.24]]}}, "density": {"method": "The volume that VASP's r²SCAN+rVV10 gave after the learned potential's quench.", "known_error": "It was about 4% under the measured density in 32 chalcogenide glasses and films.", "g_per_cm3": 4.27}, "thermal_conductivity": {"method": "Calculated by the harmonic theory of Allen and Feldman, in r²SCAN+rVV10 without spin, by our plane-wave PAW DFT code. That relaxed the cell's atoms again at its volume, to 0.003 eV/Å, and found its force constants by perturbation theory, at 300 eV and Γ. They were interpolated to 4×4×4 wavevectors, with the long-ranged forces of the Born charges. A mode's diffusivity sums its couplings to the others by the heat flux, and we gave that sum's delta function a Gaussian's standard deviation of 0.35 meV, which is four spacings of the lower half of the modes. The modes have Bose–Einstein statistics, and the structure is frozen at every temperature. Anharmonicity, the long free paths of sound waves, any electrons' heat and a film's interfaces are left out.", "known_error": "It usually reads low, and it failed its check on changes. For about 35 chalcogenide glasses and films at room temperature, it gave a median of about 0.75 of the measured value, and 0.6 to 1.15 for eight in ten. Most bulk selenides read about 0.7, as did Ge₂Sb₂Te₅, the best-measured film, while one laboratory's films and two Te-rich glasses mostly read high. It followed the changes among bulk Ge–Ga–Se glasses, but among like tellurides it did worse than assuming none. Other temperatures are unchecked, and many such glasses soften or crystallise below 600 K.", "at_300_k_w_per_m_k": 0.15, "along_x_y_and_z_at_300_k_w_per_m_k": [0.123, 0.154, 0.171], "by_temperature_w_per_m_k": {"100 K": 0.137, "150 K": 0.144, "200 K": 0.147, "250 K": 0.149, "300 K": 0.15, "400 K": 0.15, "500 K": 0.151, "600 K": 0.151}}, "dielectric_response": {"method": "Perturbation theory in r²SCAN+rVV10 by our DFT code, on one shifted k-point, with the ions' part from the harmonic modes at Γ. One soft mode can dominate that part in a cell.", "known_error": "These weren't checked against measurements, and defect levels in a quenched cell's gap can inflate them. In 99 chalcogenide cells the electronic constant was a median 6% above that of a method in VASP, and the static one 9%.", "electronic_dielectric_constant": 7.8, "static_dielectric_constant": 10.4, "mean_born_charges_e": {"As": 1.64, "Se": -0.36}}, "run_times": ["r²SCAN+rVV10 relaxation, perturbation theory with a field and Allen–Feldman sums in our DFT code (100 atoms): 1,111 s on 16 vCPUs (AMD EPYC)."]}